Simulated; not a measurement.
{"film": "amorphous WO₃", "guest": "Zn", "method": "Plane-wave PAW DFT in our DFT code, at Γ, in fixed periodic cells with one added atom of the guest. Many starts were proposed by a learned potential, and r²SCAN found every structure here, with a cutoff of 330 eV, coarse grids and a held total spin. Energies are single points at those structures, with a free spin and the program's search for lower electronic states, in r²SCAN, r²SCAN+rVV10 and PBEsol at 570 eV, and in HSE06 and DD-PBE0 at 510 eV. (The cutoffs are smooth, and the program's warnings quote their upper ends, 10% higher.) Another method may prefer another site, spin or path than r²SCAN's. DD-PBE0 is PBE0 with 1/ε∞ of exact exchange, here 0.29. A full shell with a wide gap was tested for a magnetic state only in r²SCAN. There is no spin–orbit coupling, and no thermal or zero-point term. A cell's highest filled and lowest empty Kohn–Sham levels are given where they lie at the guest, shifted for its images, which can put them outside the gap.", "cells": "The film is modelled by 6 periodic cells, with no surface, which were chosen from 7 for a low energy and a wide gap. First the learned potential PET-MAD-S 1.6 quenched them from the melt at a median rate of about 70 K/ps, with springs to keep hot anions from pairing. r²SCAN, in an earlier build of our DFT code, then aged each by keeping whichever of over 100 local disturbances lowered it, and r²SCAN+rVV10 relaxed it to zero stress. The cells that are wide enough to use are open ones, with large voids and many terminal O. This record uses 2 of them.", "check_against_measurements": "We found no measured energy of solution or charge level to check these against. Ten ions' bonds in silica, two silicate glasses and As₂Se₃ were a mean of 3.7% from those in X-ray absorption, and mostly too long, which missed our mark of 3%. The measured ions have compensating charges nearby, which these lack, and six are in a glass of another composition.", "known_errors": "Cells scatter by a median 0.14 eV, and in 10 trials another seed's first search moved the stablest energy by a mean of 0.15 eV (each about 6% of a typical one), and at worst by 0.65 eV. In cells four times as large, 9 energies at charge +1 moved by a mean of 0.02 eV (about 1%), 16 at +2 by 0.10 eV (2%), and 10 at higher charges by 0.25 eV (5%), and at worst by 0.53 eV. About a tenth of charged sites have a potential that is centred away from the guest, and can be further off. VASP's r²SCAN, at the same structures, differed from 21 energies of solution by a mean of 0.04 eV (1.5%). A search twice as hard found a site over 0.1 eV lower for 16 of 81 charges, and ended that much higher for 3. Real films have rarer and deeper sites, and other defects, than a few small cells do, and their density may differ.", "film_alone": {"atoms_in_a_cell": {"O": 81, "W": 27}, "density_g_per_cm3": 5.0, "gap_at_Γ_eV": {"r²SCAN": 2.71, "r²SCAN+rVV10": 2.71, "PBEsol": 2.35, "HSE06": 3.7, "DD-PBE0": 4.81}}, "definitions": "An energy of solution is that of moving one atom from its own crystal (hcp Zn, relaxed in each semilocal method on a dense mesh), or from the vacuum, to the lowest site found in a cell. Any electrons go to or from the middle of that method's gap. A real contact sets another Fermi level, and each eV higher adds the charge × 1 eV, so a negative energy needn't mean that the metal dissolves. A charge is the whole cell's, and needn't be the guest's oxidation state. Its images are corrected by Kumagai and Oba's scheme. Charges from 0 to +2 were tried. A learned potential relaxed over 100 starts in a cell, in its voids and its bonds, and at each charge r²SCAN relaxed the lowest few and some others. In cell 1 r²SCAN also started from low sites found there for Ru and Fe. In cell 2 r²SCAN also started from low sites found there for Co, Ni and Ru. The guest replaces no atom, so a slow reaction with the film could end lower. A charge has values only if r²SCAN leaves no loose electron, hole or spin in the film in at least half of the cells, though the film's own bonds may take up or give a pair of electrons. A level under 0 or over the gap lies in a band. Two of the film's atoms count as bonded up to 0.33 Å over their covalent radii's sum, unless both are Si, Ge, B or P and they share two or more N, O or C neighbours. A bond is listed as broken or made only if their distance also changes by over 0.5 Å, and a metal's contacts with metals, Si or Ge aren't listed.", "stablest_charge_at_mid-gap": {"r²SCAN": "+2", "r²SCAN+rVV10": "+2", "PBEsol": "+2", "HSE06": "+2", "DD-PBE0": "+2"}, "its_mean_energy_of_solution_eV": {"from_its_crystal": {"r²SCAN": -4.44, "r²SCAN+rVV10": -4.21, "PBEsol": -3.8}, "from_the_free_atom": {"r²SCAN": -5.91, "r²SCAN+rVV10": -5.9, "PBEsol": -5.38, "HSE06": -6.36, "DD-PBE0": -6.55}}, "methods_agree_on": {"the_sign_from_its_crystal": true, "the_sign_from_the_free_atom": true}, "by_charge": {"+2": {"mean_from_its_crystal_eV": {"r²SCAN": -4.44, "r²SCAN+rVV10": -4.21, "PBEsol": -3.8}, "mean_from_the_free_atom_eV": {"r²SCAN": -5.91, "r²SCAN+rVV10": -5.9, "PBEsol": -5.38, "HSE06": -6.36, "DD-PBE0": -6.55}, "r²SCAN_lowest_sites": {"cell 1": {"from_its_crystal_eV": -4.29, "charge_correction_in_that_eV": 0.28, "film's_bonds_changed": {"broken": {"W–O": 11}, "made": {"W–O": 9}}, "neighbours_Å": "O 1.94, O 1.96, O 2.02, O 2.08, O 2.10", "guest's_Bader_charge_e": 1.48, "cell's_moment_μB": 0, "atoms_within_3.6_Å_of_the_guest_xyz": "O -0.91 -1.68 0.36; O 0.45 1.88 0.34; O -1.02 0.16 -1.74; O 0.79 -0.36 1.89; O 1.90 -0.33 -0.83; W 2.11 2.37 0.03; W -0.52 -3.28 0.92; O 1.42 -3.00 0.98; O 2.79 1.39 1.62; W 2.30 0.00 2.69"}, "cell 2": {"from_its_crystal_eV": -4.58, "charge_correction_in_that_eV": 0.41, "film's_bonds_changed": {"broken": {"W–O": 9}, "made": {"W–O": 7}}, "neighbours_Å": "O 1.92, O 1.92, O 1.94, O 2.04", "guest's_Bader_charge_e": 1.46, "cell's_moment_μB": 0, "atoms_within_3.6_Å_of_the_guest_xyz": "O 0.25 -1.88 -0.27; O 1.07 1.53 0.45; O -0.83 -0.04 1.75; O -1.45 0.25 -1.41; W -2.23 1.80 -1.51; O -0.67 2.88 -1.59; O -2.47 2.33 0.18; W -0.17 -3.40 0.50; O -0.96 2.57 2.18; W -1.19 0.83 3.24; W 1.32 2.99 1.44"}}}}, "charges_with_no_value": {"0": "In r²SCAN an electron lies in the film, away from the guest, in most or all of the cells.", "+1": "In r²SCAN an electron lies in the film, away from the guest, in most or all of the cells."}, "doubts": ["Some of these results are doubtful; see the notes after them."], "notes_on_the_results": {"doubts": ["At charge +2 in cell 1, the film ends 0.50 eV lower in r²SCAN once the guest is taken out again, and that gain isn't counted."]}, "run_times": ["the guest's starting places, by geometry alone, 2 runs: 12 s each on 4 vCPUs (Intel Xeon).", "relaxations with a learned potential, and not DFT, 12 runs (109 atoms): 5 to 21 s each on one shared H100.", "relaxations at each charge, in r²SCAN at the searches' cutoff, in our DFT code, 2 runs (109 atoms): 1,784 to 6,881 s each on 8 vCPUs (AMD EPYC 9755, Intel Xeon).", "relaxations at each charge, in r²SCAN at the searches' cutoff, in our DFT code, 4 runs (109 atoms): 1 to 306 s each on 4 vCPUs (AMD EPYC 9755).", "relaxations of the film with the guest taken out, in r²SCAN at the searches' cutoff, in our DFT code, 4 runs (108 atoms): 183 to 516 s each on 4 vCPUs (AMD EPYC 9755).", "single points in r²SCAN, with the search for lower states, in our DFT code, 3 runs (108 atoms): 100 to 375 s each on 8 vCPUs (AMD EPYC 9755).", "single points in r²SCAN, then r²SCAN+rVV10, then PBEsol, with the search for lower states, in our DFT code, 4 runs (108 to 109 atoms): 149 to 273 s each on 8 vCPUs (AMD EPYC, AMD EPYC 9755).", "single points in HSE06, then DD-PBE0, with the search for lower states, in our DFT code, 2 runs (108 atoms): 16 to 29 s each on one H200.", "single points in HSE06, then DD-PBE0, with the search for lower states, in our DFT code, 2 runs (109 atoms): 22 to 27 s each on one H100.", "the free atom in r²SCAN, in our DFT code (1 atoms): 19 s on 8 vCPUs (AMD EPYC).", "the free atom in r²SCAN+rVV10, in our DFT code (1 atoms): 18 s on 8 vCPUs (AMD EPYC).", "the free atom in PBEsol, in our DFT code (1 atoms): 8 s on 8 vCPUs (AMD EPYC).", "the free atom in HSE06, in our DFT code (1 atoms): 29 s on 8 vCPUs (AMD EPYC).", "the free atom in DD-PBE0, in our DFT code (1 atoms): 66 s on 8 vCPUs (Intel Xeon).", "the guest's own crystal, relaxed in r²SCAN, in our DFT code (2 atoms): 11 s on 8 vCPUs (AMD EPYC).", "the guest's own crystal, relaxed in r²SCAN+rVV10, in our DFT code (2 atoms): 12 s on 8 vCPUs (AMD EPYC).", "the guest's own crystal, relaxed in PBEsol, in our DFT code (2 atoms): 8 s on 8 vCPUs (AMD EPYC)."]}